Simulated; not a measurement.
{"film": "amorphous In–Zn oxide (In:Zn = 2:1)", "defect": "an oxygen vacancy", "method": "Plane-wave PAW DFT in VASP 6.6.1, with the potentials In_d, Ga_d_GW, Zn, O and H, at 450 eV, in a periodic amorphous cell of about 72 metal atoms, made self-consistent at the one k-point (¼, ¼, ¼). Each run begins with a rough one in PBEsol, which in a charged cell gives a BRMIX warning, as it starts from neutral atoms. Every run is a single point at a structure that r²SCAN relaxed in our DFT code, in a cell that a learned potential had quenched. A defect's structure is a minimum from a search about one site. It needn't be the lowest there, nor its charge the stable one. The cell has one defect for about 100 O, and a uniform background cancels any charge. Its O are matched to the perfect film's by the least movement, which also names any vacant site, and a distance from the defect is from the nearest of that site and its H. r²SCAN and LAK are meta-GGAs, and HSE06 is a screened hybrid. A shift is a core electron's binding energy, as XPS sees it, less its element's mean in the perfect cell. An initial-state shift has no hole, and is that of the depth of r²SCAN's 1s level, for the metals too. A shift with the hole comes from the cost in total energy of taking an electron from one atom's O 1s, In 3d, Ga 2p or Zn 2p shell and out of the cell, while the valence electrons relax, without spin, and the atoms and the other core electrons are held. That cost less the 1s level's depth is set against its mean over eight O, or two atoms of that metal, drawn at random from the perfect cell, and the difference is added to the initial-state shift. A defect's cell is aligned with the perfect one on the levels of the half of the atoms that lie furthest from the defect. The atoms described are any hydroxyl's O, the nearest metal to any H on metal and, where electrons are trapped, the nearby metal or pair of metals whose spheres gain most s electrons in r²SCAN. Beside an H, those must also match the metals that hold the electrons in our DFT code. If that leaves no O or no metal, the most changed one is added, which is that within 4 Å whose 1s level the defect moves most, up or down. In, Ga and Zn count as bonded to O within 2.65, 2.35 and 2.5 Å, and to H within 2.45, 2.2 and 2.25, and H to O within 1.3.", "film's_making": "The film is modelled by 8 cubic, periodic and stoichiometric cells of 168 atoms, with no surface and no hydrogen of their own. A learned potential cooled each from a melt, at 30 K/ps from 1,900 to 700 K, at no pressure. Most compositions were cooled more slowly, but those like this one then tend to crystallise. r²SCAN relaxed the cells to zero pressure, though a cube keeps a shear stress of about 1 GPa, and aged them: it put a vacancy (neutral, and +2) or a proton at each O, or a hydride beside each metal atom, relaxed, undid that and relaxed again, and kept any form that was over 0.04 eV lower with no O–O or metal–metal bond. A wider search can still find lower ones. A sputtered or ALD film isn't made so, and its structure may differ.", "known_errors": "An initial-state shift can have the wrong sign beside a defect: in our first 450 or so defects, r²SCAN's hole added 0.4 to 1.0 eV at a hydroxyl, and took 0.3 to 1.0 eV from a metal with trapped electrons, 0.2 ± 0.1 from a hydride's metal and 0.1 ± 0.2 from an O beside a vacancy. Beside a charged defect that was alone, with no free carriers, the shifts would be roughly 0.2 eV higher for each positive charge and lower for each negative one, which can be 100% of them, and that isn't added. The few drawn atoms leave the zero of the shifts with a hole unsure by about 0.04 eV, or 8% of a shift of 0.5 eV. In five defects' cells, a cutoff of 600 eV or four k-points moved r²SCAN's shifts by at most 0.01 eV, or 2% of their mean size. Between gases, such shifts were within about 5% of those of PySCF with all electrons, though each metal had only two or three gases. No larger cell was tried, and no second code has repeated a film.", "lab_check": "Against hydroxyls' measured O 1s shifts in eight crystalline hydroxides and oxyhydroxides, r²SCAN's were 14% (0.16 eV) off on average, mostly too small, which passes our bar of 25%. LAK's and HSE06's were 12% off. In amorphous InGaZnO₄, ZnGa₂O₄ and ZnAl₂O₄, seven separations of O 1s from a metal's line, less the same in that metal's own oxide, were 92% (0.23 eV) off in r²SCAN, which misses that bar, though the sources themselves scatter by 0.1 to 0.3 eV. The shifts of metal–metal bonds in GaSe and InSe had the right sign and were 33% too small, but are too few for a test. No shift at a vacancy or a hydride was checked.", "series": "XPS shifts: oxygen vacancies in amorphous In–Zn oxide (In:Zn = 2:1)", "cell": {"name": "cell 1, site 108", "atoms_with_no_defect": "In48 Zn24 O96", "side_Å": 13.05, "film's_density_g/cm³": 6.48}, "charge": "0", "metals_about_the_vacant_site_in_the_perfect_film": "In2Zn2", "atoms_within_4_Å_of_the_defect_or_described_below,_by_their_numbers_in_this_cell,_xyz_in_Å": "the vacant site: 0.00 0.00 0.00; In 45: -0.09 -0.48 -1.61; Zn 66: -1.90 1.09 -0.38; O 93: 1.98 -0.60 -1.00; In 30: 1.97 1.35 -0.24; Zn 69: 0.16 -1.43 2.11; O 160: 1.06 2.22 1.34; O 97: -1.58 2.09 1.36; O 157: -1.54 -2.14 1.56; O 165: -1.29 -2.29 -1.59; O 88: 1.72 -2.23 1.42; O 150: -3.19 -0.29 0.41; Zn 51: -0.34 1.60 2.84; O 164: -1.10 2.83 -1.26; Zn 55: -2.61 -2.05 -0.21; Zn 65: -0.35 3.40 0.48; O 132: -0.36 -0.24 3.48; In 19: 3.42 -1.36 0.40; O 130: -0.20 -0.88 -3.74; O 92: 3.65 0.85 0.91; Zn 56: 0.27 2.85 -2.60; O 143: 2.04 3.00 -1.51", "about_this_form": ["In r²SCAN this form's highest filled level lies 0.3 to 0.7 eV under the conduction edge. "], "atoms": [{"line": "O 1s of atom 93", "is": "the most changed O within 4 Å", "neighbours_(and_how_many_O_each_metal_has)": "In at 2.09 Å (4 O), In at 2.15 Å (6 O), In at 2.16 Å (3 O)", "from_the_defect_Å": 2.3, "in_the_perfect_film": "In at 2.09 Å (5 O), In at 2.12 Å (5 O), In at 2.13 Å (6 O)", "moved_from_there_Å": 0.48, "initial-state_shift_in_r²SCAN_eV": 0.28, "of_which_the_change_from_the_perfect_film_eV": 0.38, "shift_with_the_hole_eV": {"r²SCAN": -0.11, "LAK": -0.11, "HSE06": -0.12}}, {"line": "In 3d of atom 45", "is": "a metal with a share of the trapped electrons", "neighbours": "O at 2.16, 2.16 and 2.18 Å; nearest metal Zn at 2.70 Å", "from_the_defect_Å": 1.69, "in_the_perfect_film": "O at 2.09, 2.12, 2.13, 2.17 and 2.19 Å; nearest metal Zn at 3.09 Å", "moved_from_there_Å": 1.01, "s_electrons_gained_in_r²SCAN": 0.21, "initial-state_shift_in_r²SCAN_eV": 0.53, "of_which_the_change_from_the_perfect_film_eV": 0.35, "shift_with_the_hole_eV": {"r²SCAN": -0.11, "LAK": -0.14, "HSE06": -0.11}}], "other_atoms_within_4_Å": {"columns": "the atom (and its neighbours), its distance from the defect in Å, its initial-state shift in r²SCAN, and the change in that from the perfect film, in eV", "rows": ["Zn 66 (4 O) 2.22 0.46 0.51", "In 30 (4 O, was 5 O) 2.40 0.40 0.54", "Zn 69 (3 O, was 4 O) 2.56 0.69 0.78", "O 160 (In2Zn2) 2.80 -0.04 0.31", "O 97 (InZn3) 2.95 -0.17 0.07", "O 157 (In2Zn2) 3.06 0.06 0.10", "O 165 (In2Zn2) 3.07 0.29 0.16", "O 88 (In2Zn2) 3.15 0.41 0.14", "O 150 (InZn3) 3.23 0.01 -0.16", "Zn 51 (5 O) 3.28 -0.34 0.13", "O 164 (InZn3) 3.28 -0.27 -0.29", "Zn 55 (4 O) 3.33 0.25 0.05", "Zn 65 (4 O) 3.45 -0.10 -0.01", "O 132 (InZn2) 3.51 -0.09 0.12", "In 19 (6 O) 3.70 0.01 0.09", "O 130 (In4) 3.84 0.37 0.01", "O 92 (In4) 3.86 0.27 0.17", "Zn 56 (4 O) 3.87 0.23 -0.08", "O 143 (In2Zn2) 3.92 0.57 0.32"]}, "initial-state_shifts_in_r²SCAN_of_the_cell's_95_O": {"mean_change_from_the_perfect_film_of_the_12_within_4_Å_eV": 0.11, "greatest_eV": {"here": 0.75, "at_the_same_sites_in_the_perfect_film": 0.78}, "number_over_+0.8_eV": {"here": 0, "at_the_same_sites_in_the_perfect_film": 0}}, "mean_seconds_for_one_hole_on_16_vCPUs,_with_the_last_two_starting_from_r²SCAN's_orbitals": {"the start in PBEsol": 186, "r²SCAN": 404, "LAK": 440, "HSE06": 2264}, "run_times": ["r²SCAN ground state, with core levels and field gradients, in VASP, 2 runs (167 to 168 atoms): 677 to 703 s each on 16 vCPUs (AMD EPYC, Intel Xeon).", "single points with a core hole in r²SCAN, then LAK, then HSE06, in VASP, 2 runs (167 atoms): 2,929 to 3,663 s each on 16 vCPUs (AMD EPYC).", "LAK ground state, with core levels and field gradients, in VASP (167 atoms): 1,324 s on 16 vCPUs (AMD EPYC).", "HSE06 ground state, with core levels and field gradients, in VASP (167 atoms): 2,942 s on 16 vCPUs (Intel Xeon)."]}